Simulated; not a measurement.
{"formula": "Y8SiP3Te4", "space_group": "R-3m", "property": "Bader charges", "method": {"name": "r²SCAN+rVV10, with Bader's analysis of the density", "program": "our DFT code", "known_error": "In our tests on over 100 crystals, our DFT code's and VASP's mean charges of an element differed by 0.01 e in the median, and by about 0.3 e at most, in perchlorates, where our DFT code's match a calculation with all the electrons."}, "notes": ["A Bader charge is not an oxidation state: in a salt it's usually smaller, and in an alloy it also counts how the atoms share the space.", "Our own script averages the atoms' charges, and gives any maximum of the density on a bond between two like atoms of a non-metal or metalloid to those atoms.", "Electrons between the atoms, as in an electride, count as an atom's unless the density has a maximum there.", "The values leave out spin–orbit coupling."], "structure": {"cell": {"a": 8.27, "c": 21.093}, "sites": [["Y", "6c", 0, 0, 0.2627], ["Y", "18h", 0.1665, 0.8335, 0.5952], ["Si", "3a", 0, 0, 0], ["P", "9e", 0.5, 0, 0], ["Te", "3b", 0, 0, 0.5], ["Te", "9d", 0.5, 0, 0.5]], "relaxed_in": "r²SCAN+rVV10", "starting_structure": "a calculated one from the Alexandria database"}, "values": {"mean_charges_e": {"Y": 1.75, "Si": -2.19, "P": -2.05, "Te": -1.41}, "mean_basin_volumes_Å3": {"Y": 16.1, "Si": 34.1, "P": 32.0, "Te": 39.4}}, "ground_state": {"method": "r²SCAN+rVV10", "program": "our DFT code", "energy_above_hull_meV_per_atom": 7, "magnetic_order": "none"}, "run_times": {"this_property": ["Our DFT code, r²SCAN+rVV10 single point with Bader charges (16 atoms, 8×8×8 k-mesh): 25 s on 16 vCPUs (AMD EPYC)."]}}